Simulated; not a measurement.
{"material": "amorphous Hf₅₆La₂₃Al₂₁ oxide", "family": "amorphous high-κ oxides", "design": {"base": "Hf", "second": "La", "second_percent": 23, "third": "Al", "third_percent": 21, "fourth": null, "fourth_percent": 0, "nitrogen": 0}, "nominal_atomic_percent": {"Al": 7.55, "Hf": 20.14, "La": 8.27, "O": 64.03}, "method": "One cell of this glass, which learned potentials quenched from the melt and DFT then relaxed. One cell's values scatter about the glass's. Springs kept the hot anions from pairing. So fast a quench leaves more disorder than a real glass has, and the composition may really crystallise or unmix. VASP then calculated the cells in r²SCAN+rVV10 at one k-point, without spin. A learned potential proposes how the ions follow a strain or a field, and directions in which it slides are pinned. That can leave one cell's modulus a fifth too high. The moduli are Voigt's averages, an upper bound. Neighbours are counted within 1.32 times the cation's usual distance to its three nearest anions, and their means are over the cations. The mean bond length averages each kind of bond's median. The formation energy is from the elements' crystals and molecules, with no correction. The electrons' responses are plain r²SCAN's. The spectrum is of independent electrons on a finer mesh, with the empty bands raised by HSE06's shift. Tauc's line is fitted where α is 30,000 to 200,000 per cm, and no gap is given where it ends well below the cells' lowest transitions. The index is at 633 nm, from ε∞ in a finite field, with that spectrum's dispersion.", "check_against_measurements": {"summary": "Against measurements on dense films and bulk glasses of oxides and oxynitrides, this method's mean error, and its root-mean-square error in a change, were: density 1% low and 5% (45 cases); Young's modulus 18% low and 21% (29 cases); index 1% high and 3% (34 cases); dielectric constant κ 3% low and 37% (76 cases); Tauc gap 13% low and 23% (31 cases, and 1 with no value). Over amorphous materials of all sorts, they were 1% high and 2% for 50 bond lengths, and 1% high and 13% for 53 coordination numbers. No formation energy or thermal conductivity was compared.", "properties": {"density": {"bar": "met", "least_change_taken_as_resolved": "12%"}, "Young's modulus": {"bar": "missed, with an error in a change of 21% (23% among films), against a bar of 11% and 64% for predicting no change", "least_change_taken_as_resolved": "26%"}, "refractive index": {"bar": "missed, with an error in a change of 4.1% among films, against a bar of 3.5% and 19% for predicting no change", "least_change_taken_as_resolved": "7%"}, "dielectric constant κ": {"bar": "missed, with an error in a change of 37% (45% among films), against a bar of 15% and 90% for predicting no change", "least_change_taken_as_resolved": "57%"}, "Tauc gap": {"bar": "missed, with an error in a change of 23%, against a bar of 9% and 39% for predicting no change", "least_change_taken_as_resolved": "26%"}, "mean bond length": {"bar": "missed, with an error in a change of 2.7% among films, against a bar of 2% and 22% for predicting no change", "least_change_taken_as_resolved": "4%"}, "mean coordination number": {"bar": "missed, with an error in a change of 13% (15% among films), against a bar of 10% and 69% for predicting no change", "least_change_taken_as_resolved": "17%"}}}, "atoms_in_the_cell": {"Al": 7, "Hf": 20, "La": 9, "O": 64}, "density_g_per_cm3": 7.635, "youngs_modulus_gpa": 121.829, "mean_coordination": 6.361, "mean_bond_length_angstrom": 2.182, "formation_energy_ev_per_atom": -3.65, "bulk_modulus_gpa": 97.871, "shear_modulus_gpa": 47.128, "failures": [], "structure_from_the_learned_potential": {"cubic_cell_side_angstrom": 11.034, "positions_angstrom": {"Al": [[10.243, 2.278, 1.615], [0.982, 8.159, 10.106], [5.193, 0.878, 2.741], [4.558, 4.932, 7.679], [10.718, 7.642, 7.066], [3.553, 1.09, 0.088], [10.852, 6.509, 4.619]], "Hf": [[3.129, 10.577, 8.386], [7.074, 6.083, 8.67], [8.093, 10.2, 7.198], [8.118, 1.714, 4.553], [3.017, 7.239, 7.678], [0.515, 1.385, 6.194], [9.175, 1.937, 9.442], [10.183, 9.883, 4.351], [7.097, 7.035, 0.567], [10.271, 8.219, 1.552], [0.681, 10.868, 0.564], [9.828, 5.368, 10.453], [10.827, 10.273, 8.501], [7.266, 9.35, 2.79], [5.492, 3.834, 4.405], [3.48, 5.94, 10.66], [2.145, 0.831, 3.364], [7.356, 7.039, 5.037], [2.294, 4.247, 5.434], [3.366, 8.995, 0.614]], "La": [[1.387, 5.033, 2.082], [5.97, 1.995, 7.993], [6.812, 10.335, 10.489], [4.725, 6.663, 2.925], [5.181, 10.247, 5.72], [8.448, 4.745, 2.719], [9.381, 4.365, 6.639], [5.818, 3.408, 0.232], [1.66, 3.14, 9.266]], "O": [[10.884, 8.23, 5.331], [8.89, 10.954, 8.987], [10.915, 6.051, 6.453], [2.664, 4.287, 0.224], [6.365, 10.933, 1.909], [9.952, 10.795, 6.27], [4.328, 1.801, 1.53], [7.654, 5.165, 10.676], [10.331, 4.053, 1.259], [8.327, 10.763, 3.92], [1.207, 3.248, 6.915], [0.753, 4.918, 4.336], [0.169, 6.947, 2.844], [0.8, 1.675, 2.113], [4.127, 10.495, 10.359], [8.042, 8.913, 0.966], [8.217, 2.819, 7.957], [4.317, 2.144, 9.86], [7.201, 0.721, 6.151], [1.514, 10.052, 9.722], [2.054, 2.229, 4.773], [5.857, 8.608, 4.057], [5.223, 8.47, 1.169], [10.856, 1.355, 8.3], [7.056, 6.895, 2.646], [1.027, 7.967, 8.204], [5.975, 1.838, 3.99], [2.957, 7.834, 9.904], [9.065, 8.445, 3.354], [2.772, 6.153, 6.091], [3.679, 9.075, 7.234], [10.462, 9.24, 10.489], [0.888, 10.984, 4.566], [7.517, 3.644, 4.945], [10.736, 10.12, 2.297], [1.874, 1.317, 10.617], [4.392, 3.792, 6.344], [3.997, 0.063, 3.782], [10.397, 3.622, 9.635], [3.048, 5.24, 8.674], [5.838, 4.368, 8.757], [9.145, 5.959, 8.708], [7.352, 8.759, 6.084], [6.092, 4.27, 2.523], [6.358, 10.47, 8.224], [2.629, 10.758, 1.471], [7.55, 6.036, 6.75], [7.252, 1.746, 10.27], [8.868, 2.341, 2.719], [9.602, 8.776, 7.781], [9.089, 6.006, 4.557], [1.458, 10.859, 7.293], [1.3, 8.705, 0.846], [5.79, 5.832, 4.82], [4.08, 0.766, 7.215], [6.912, 7.767, 9.742], [10.098, 1.183, 0.219], [9.91, 2.264, 5.391], [2.965, 6.854, 1.365], [3.54, 4.461, 3.765], [0.489, 6.467, 10.613], [5.003, 6.646, 7.834], [5.293, 5.856, 0.337], [9.129, 6.595, 0.977]]}}, "structure_relaxed_by_dft": {"cubic_cell_side_angstrom": 10.947, "positions_angstrom": {"Al": [[10.157, 2.257, 1.6], [0.985, 8.101, 10.099], [5.133, 0.882, 2.71], [4.393, 5.041, 7.399], [10.359, 7.294, 7.326], [3.473, 1.06, 0.108], [10.82, 6.453, 4.651]], "Hf": [[3.124, 10.516, 8.335], [6.867, 6.145, 8.521], [7.951, 10.12, 7.206], [8.053, 1.673, 4.521], [2.794, 7.216, 7.629], [0.529, 1.319, 6.173], [9.085, 1.943, 9.356], [10.058, 9.732, 4.431], [7.116, 7.022, 0.5], [10.172, 8.18, 1.586], [0.634, 10.791, 0.575], [9.805, 5.38, 10.281], [10.709, 10.132, 8.414], [7.171, 9.282, 2.741], [5.479, 3.781, 4.374], [3.542, 5.936, 10.48], [2.085, 0.731, 3.358], [7.382, 7.029, 4.947], [2.276, 4.145, 5.338], [3.369, 8.923, 0.646]], "La": [[1.408, 5.062, 1.988], [5.85, 2.072, 7.846], [6.737, 10.312, 10.423], [4.764, 6.538, 2.864], [5.118, 10.132, 5.669], [8.427, 4.701, 2.706], [9.392, 4.27, 6.576], [5.685, 3.393, 0.195], [1.69, 3.123, 9.193]], "O": [[10.594, 8.089, 5.466], [8.773, 10.88, 8.958], [0.151, 5.934, 6.433], [2.839, 4.265, 0.219], [6.333, 10.901, 1.88], [9.829, 10.694, 6.28], [4.293, 1.808, 1.494], [7.662, 5.244, 10.325], [10.287, 4.01, 1.192], [8.227, 10.649, 3.911], [1.224, 3.179, 6.855], [0.778, 4.85, 4.238], [0.214, 6.968, 2.906], [0.761, 1.607, 2.12], [4.089, 10.407, 10.299], [8.057, 8.865, 0.972], [8.13, 2.828, 7.861], [4.193, 2.065, 9.718], [7.11, 0.723, 6.122], [1.477, 9.996, 9.68], [2.054, 2.161, 4.716], [5.808, 8.482, 4.006], [5.288, 8.458, 1.155], [10.753, 1.329, 8.232], [7.055, 6.803, 2.575], [0.885, 7.907, 8.23], [5.913, 1.798, 3.976], [2.931, 7.827, 9.791], [8.896, 8.311, 3.426], [3.066, 5.926, 6.146], [3.556, 8.984, 7.149], [10.363, 9.112, 10.478], [0.881, 10.788, 4.602], [7.481, 3.601, 4.926], [10.619, 10.028, 2.349], [1.799, 1.343, 10.581], [4.397, 3.672, 6.241], [3.961, 0.002, 3.717], [10.305, 3.635, 9.455], [2.938, 5.254, 8.586], [5.647, 4.42, 8.58], [9.415, 6.183, 8.511], [7.216, 8.693, 6.068], [6.08, 4.217, 2.465], [6.182, 10.418, 8.174], [2.611, 10.691, 1.455], [7.602, 6.049, 6.711], [7.167, 1.824, 10.195], [8.782, 2.317, 2.685], [9.399, 8.709, 7.787], [9.093, 5.876, 4.569], [1.431, 10.723, 7.265], [1.306, 8.64, 0.901], [5.83, 5.769, 4.803], [3.978, 0.768, 7.078], [6.91, 7.829, 9.623], [9.975, 1.175, 0.212], [9.855, 2.203, 5.337], [3.029, 6.844, 1.295], [3.535, 4.427, 3.687], [0.609, 6.362, 10.595], [4.919, 6.712, 7.895], [5.351, 5.86, 0.273], [9.106, 6.505, 0.958]]}}, "run_times": ["melt and quench on the learned potential PET-MAD-S 1.6 (with VASP's single points, to correct its pressure), 3 runs (100 atoms): 8,750 to 9,030 s each on 4 vCPUs (AMD EPYC).", "r²SCAN+rVV10 relaxation in VASP, 6 runs (100 to 103 atoms): 333 to 3,540 s each on 16 vCPUs (AMD EPYC, Intel Xeon).", "r²SCAN response to a field in VASP, 4 runs (100 to 103 atoms): 1,592 to 2,591 s each on 16 vCPUs (AMD EPYC, Intel Xeon).", "r²SCAN+rVV10 force constants in VASP, 4 runs (100 to 103 atoms): 709 to 1,280 s each on 16 vCPUs (AMD EPYC).", "r²SCAN+rVV10 elastic constants in VASP, 6 runs (100 to 103 atoms): 1,208 to 3,280 s each on 16 vCPUs (AMD EPYC, Intel Xeon).", "HSE06 levels in VASP, 4 runs (100 to 103 atoms): 265 to 635 s each on 16 vCPUs (AMD EPYC).", "r²SCAN optical spectrum in VASP, 4 runs (100 to 103 atoms): 612 to 1,299 s each on 16 vCPUs (AMD EPYC, Intel Xeon).", "melt and quench on the learned potential PET-MAD-S 1.6, 3 runs (100 to 103 atoms): 3,696 to 5,430 s each on 4 vCPUs (Intel Xeon)."]}